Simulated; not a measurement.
{"formula": "Ag2In2TeSe3", "space_group": "C2", "property": "band gap", "method": {"name": "HSE06, without phonons or spin–orbit coupling, but for the values that name the coupling", "program": "dft", "known_error": "In our tests on 80 compounds of Cu or Ag, HSE06 missed the measured gap by 0.35 eV on average, and was usually too narrow."}, "notes": ["The change that spin–orbit coupling makes to the gap is from HSE06 made self-consistent with it.", "The remaining notes are on the crystal's structure and ground state.", "The ground state's two gaps alone don't show whether spin–orbit coupling has inverted the bands."], "values": {"band_gap_eV": 0.93, "gap_type": "direct", "valence_top_at": "Γ", "conduction_bottom_at": "Γ", "least_direct_gap_eV": 0.93, "band_gap_with_spin_orbit_eV": 0.82, "least_direct_gap_with_spin_orbit_eV": 0.82}, "structure": {"cell": {"a": 13.485, "b": 6.165, "c": 6.248, "beta": 116.81}, "sites": [["Ag", "4c", 0.1331, 0, 0.8679], ["In", "4c", 0.1272, 0.5196, 0.3848], ["Te", "2a", 0, 0.2526, 0], ["Se", "2b", 0, 0.7603, 0.5], ["Se", "4c", 0.2507, 0.2659, 0.7412]], "relaxed_in": "r²SCAN+rVV10", "starting_structure": "a calculated one from the Open Quantum Materials Database"}, "ground_state": {"method": "r²SCAN+rVV10", "program": "dft", "energy_above_hull_meV_per_atom": 8, "band_gap_eV": 0.41, "band_gap_with_spin_orbit_eV": 0.33, "magnetic_order": "none"}, "run_times": {"this_property": ["HSE06 single point with band energies, 2 runs (8 atoms, bands at 1 k-point): 24 s (48 k-points) and 39 s (75 k-points) on 16 vCPUs (AMD EPYC).", "HSE06 single point, 3 runs (8 atoms): from 29 s (32 k-points) to 1.7 min (75 k-points) on 16 vCPUs (AMD EPYC), summing to 3.2 min.", "HSE06 single point (8 atoms, 32 k-points): 15 s on 16 vCPUs (AMD EPYC).", "HSE06+SOC single point with band energies (8 atoms, 48 k-points, bands at 1 k-point): 2.5 min on 32 vCPUs (AMD EPYC).", "Together these used 2.6 vCPU-hours."]}}